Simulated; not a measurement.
{"formula": "Na3GaH6", "space_group": "Cmc2_1", "property": "spin–orbit splittings at the band edges", "method": {"name": "r²SCAN with spin–orbit coupling", "program": "dft", "known_error": "In our tests on 11 semiconductors with no atom heavier than tellurium, r²SCAN's split-off energies were typically 5% under the measured ones (in Carrier and Wei, arXiv:cond-mat/0403409), while its gaps are usually too narrow, and its spin splittings have had only one test against measurement (Sakano et al., arXiv:1205.3005)."}, "notes": ["The bands, and so the gap, were made self-consistent with spin–orbit coupling, with no atom moved.", "Coordinates of k are in the reciprocal axes of the conventional cell.", "The remaining notes are on the crystal's structure and ground state.", "The gap in r²SCAN is typically 20 to 30% too narrow, by our tests."], "structure": {"cell": {"a": 9.339, "b": 10.507, "c": 6.082}, "sites": [["Na", "4a", 0, 0.0632, 0], ["Na", "8b", 0.2151, 0.4021, 0.0208], ["Ga", "4a", 0, 0.3326, 0.5939], ["H", "4a", 0, 0.287, 0.8478], ["H", "4a", 0, 0.4842, 0.6064], ["H", "8b", 0.1403, 0.2857, 0.4744], ["H", "8b", 0.1651, 0.0095, 0.2575]], "relaxed_in": "r²SCAN", "starting_structure": "a calculated one from the Alexandria database"}, "values": {"r²SCAN_gap_without_the_coupling_eV": 2.88, "r²SCAN_gap_with_the_coupling_eV": 2.88, "valence_top_at": "near k = (0.33, 0, 0)", "conduction_bottom_at": "near k = (0, 0.5, 0)", "valence_spin_splitting_meV": 0, "conduction_spin_splitting_meV": 6}, "ground_state": {"method": "r²SCAN", "program": "dft", "energy_above_hull_meV_per_atom": 51, "magnetic_order": "none"}, "notes_on_the_results": {"notes": ["Without the coupling, neither edge is a threefold level that lies clear of the other bands, so no split-off energy is given.", "Spins at the valence edge: the band's two branches lie within 1 meV of each other. The edge is a valley away from the k-points at which time reversal makes them meet, so it has no linear coefficient.", "Spins at the conduction edge: the band's two branches lie 6.0 meV apart. The edge is a valley away from the k-points at which time reversal makes them meet, so it has no linear coefficient. Of such points the band comes nearest to the edge at the zone-boundary point k = (0, 1, 0), 229 meV higher, near which its branches part by 2αk, with α of 0.06 eV Å along [0 1 0] and next to nothing across it."]}, "run_times": {"this_property": ["r²SCAN+SOC single point with band energies (20 atoms, 32 k-points, with a search for the band edges over many further k-points): 25 s on 16 vCPUs (AMD EPYC)."]}}